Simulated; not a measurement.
{"material": "amorphous SiO₂/largely crystalline HfO₂ with an oxide layer of 75% Sr and 25% Pr", "family": "dipole layers between amorphous silica and largely crystalline hafnia", "design": {"dopant": "Sr", "codopant": "Pr", "share": 25}, "added_cations_1e14_per_cm2": {"Pr": 1.81, "Sr": 5.44}, "method": "Learned potentials made this structure. NEP89 quenched the two films, and PET-MAD relaxed them, and then, with every mass set to 25 u, melted the middle of the stack at 5000 K, held it at 3200 K for 4.5 ps, cooled it to 1400 K in 9 ps and then to 100 K, and relaxed it. r²SCAN in our DFT code at 500 eV (PAW, Γ point, dipole correction) then relaxed it for up to 12 steps, towards 0.12 eV/Å. Atoms tagged 0 stayed where the potentials put them, and those tagged 2 moved as one body. The undoped stacks' and crystalline oxides' values were calculated beforehand in our DFT code, with the same PAW files. A threshold shift is the vacuum step of a blank, which is the same stack with a layer of HfO₂, less this stack's. The learned potential is poor for open 4f shells, so it melted La in place of Pr, and only the DFT relaxation tells the two apart. There Pr is trivalent, with its 4f electrons held in the core, so their levels are left out of the gap.", "check_against_measurements": "This method missed its check: for six elements, differences between mean shifts were 0.32 V off, where 0.25 was allowed and predicting no change gives 0.44. That supports a large change's direction, and not its size. The other quantities are unchecked. No measured shift was compared for Pr. Measured with Sr alone, in other stacks: the most negative of five caps of unknown dose (Kirsch et al., Applied Physics Letters, 2008), whose shifts were 0.25 to 0.6 V in size (Sivasubramani et al., VLSI Symposium 2007).", "limits": "There is no silicon channel, gate metal or fixed charge, and the layer was put at the interface by hand. The potentials have no explicit long-range electrostatics. PET-MAD's energies favour large dipoles more than r²SCAN's do, so it probably exaggerates differences between layers. The slab's free faces can set its gap. The melt's height is fixed by an assumed volume for each oxide, which the added thickness mostly repeats.", "note": "This is one small glass. Its step scatters from glass to glass by 0.6 to 1.2 V, depending on the layer, so only the mean of many is a prediction. A state's shares are as our DFT code divides it among the atoms, and another division would give other shares.", "caution": "Some of these results are doubtful; see the notes after them.", "zero_of_the_shifts": "The blank only adds HfO₂ to HfO₂, which should shift nothing, yet its vacuum step lies 0.26 ± 0.05 V from that of the stack with no layer, for an unknown cause. So the zero of these shifts is unsure by about that much, and those from the blank were mostly more negative than the measured ones.", "threshold_shift_of_all_cells_V": {"mean": -0.888, "standard_error": 0.077, "cells": 127, "mean_from_the_stack_with_no_layer": -0.621}, "r2SCAN": {"vacuum_step_hafnia_less_silica_eV": -1.049, "slab_gap_eV": 4.315, "highest_filled_state_shares": {"Si": 0.01, "O": 0.94, "Hf": 0.03, "Pr": 0.01, "Sr": 0.02}, "lowest_empty_state_shares": {"Si": 0.02, "O": 0.57, "Hf": 0.21, "Pr": 0.06, "Sr": 0.14}, "threshold_shift_V": -0.495, "largest_force_left_eV_per_angstrom": 0.078, "dopants": {"Pr": {"effective_coordination_number": 5.63, "oxygen_bond_angstrom": 2.432, "share_of_its_oxygens_on_Si": 0.56, "share_of_its_oxygens_on_Hf": 0.44}, "Sr": {"effective_coordination_number": 4.97, "oxygen_bond_angstrom": 2.448, "share_of_its_oxygens_on_Si": 0.38, "share_of_its_oxygens_on_Hf": 0.62}}, "Si_O_Si_bridges": 44, "oxygens_on_one_Si": 8, "O_O_bonds": 0}, "structure_from_the_learned_potentials": {"cell_angstrom": [10.5, 10.5, 29.0], "elements": "Si O Si Si Si O O O O Si O O Si O O O O O Si O O Si O O Si Si O Si O Si O O O O Si O O Si O Si O O O Si Si O Si Si Si O Si O O O Si O O O O O O O O Si O O O O O Si O O Hf O Hf O O O O O O Hf O O O Hf Hf O Hf O O Hf Hf Hf O O Hf O Hf O O Hf Hf Hf O Hf O O O Hf O O Hf Hf Hf O O O O O O Hf O O Hf O O O O O O O O O O Hf O O Hf Hf O O O O O O Pr O O Sr Sr Sr O O Sr O Pr Sr O O Sr", "tags": "00001001110001000001110011011001110110111000011011000011100110111100100022121212221221212222211121112112212222112212212112211122222111111211111111111111111111111", "positions_angstrom": [[8.664, 9.329, 6.181], [10.185, 8.838, 6.12], [7.684, 6.596, 6.034], [7.259, 2.282, 8.46], [7.772, 8.732, 11.486], [2.057, 10.131, 6.102], [5.978, 1.662, 7.666], [1.022, 4.005, 12.528], [4.417, 6.952, 12.338], [2.766, 2.333, 9.078], [9.453, 3.037, 5.187], [3.985, 9.291, 7.577], [4.941, 5.082, 6.207], [10.308, 0.18, 9.507], [10.035, 4.465, 7.436], [1.264, 8.725, 8.166], [8.048, 9.364, 7.701], [1.68, 3.224, 8.233], [7.469, 8.053, 8.5], [3.886, 10.388, 12.125], [3.684, 7.43, 9.699], [2.456, 0.477, 11.569], [6.226, 5.941, 5.691], [8.746, 0.332, 5.57], [5.202, 4.36, 9.106], [3.943, 6.403, 10.962], [8.416, 2.32, 7.344], [9.181, 0.833, 10.51], [4.115, 3.201, 9.262], [5.539, 1.998, 6.12], [4.389, 0.881, 5.85], [0.014, 6.152, 12.093], [0.061, 8.226, 10.563], [7.997, 1.541, 9.672], [3.386, 0.126, 6.891], [2.486, 1.838, 10.607], [2.548, 5.582, 11.064], [2.026, 5.938, 6.054], [8.521, 10.114, 11.286], [5.306, 10.313, 11.331], [6.688, 3.677, 9.134], [6.88, 1.986, 5.197], [7.811, 8.13, 5.433], [4.512, 8.522, 8.878], [0.859, 4.606, 8.35], [9.715, 1.782, 11.707], [9.275, 1.935, 13.319], [1.22, 8.806, 6.544], [1.051, 5.093, 11.365], [5.099, 5.283, 10.439], [9.922, 4.499, 5.807], [8.8, 5.603, 5.412], [1.813, 5.718, 7.655], [5.887, 7.891, 8.36], [10.347, 7.789, 12.135], [0.422, 4.816, 9.888], [6.304, 9.161, 12.051], [4.932, 5.23, 7.811], [3.539, 5.602, 5.589], [2.031, 9.818, 10.511], [1.704, 0.853, 12.923], [0.9, 5.006, 5.291], [5.009, 9.774, 9.845], [0.778, 9.347, 9.62], [7.766, 7.957, 10.068], [8.707, 7.877, 12.502], [4.967, 3.49, 5.896], [1.839, 7.519, 5.801], [0.756, 8.364, 13.287], [8.409, 1.913, 5.773], [7.998, 6.759, 7.648], [3.024, 1.074, 8.135], [6.168, 5.224, 22.287], [7.28, 3.475, 21.997], [4.75, 10.33, 19.652], [10.001, 10.472, 21.799], [5.497, 3.714, 18.066], [7.61, 1.726, 23.811], [5.637, 1.684, 20.071], [4.801, 1.722, 23.763], [10.0, 3.468, 21.795], [3.504, 10.472, 23.386], [4.54, 3.712, 14.047], [2.032, 10.471, 21.994], [7.281, 10.477, 21.997], [2.004, 8.878, 18.172], [0.916, 1.722, 22.276], [3.195, 0.215, 18.332], [0.918, 8.722, 22.279], [2.36, 8.723, 23.808], [2.359, 1.724, 23.802], [8.756, 3.472, 23.384], [0.918, 5.221, 22.277], [10.096, 3.521, 19.619], [0.378, 1.709, 20.055], [5.896, 6.791, 18.066], [6.169, 8.726, 22.285], [3.774, 5.681, 16.177], [10.178, 7.042, 19.578], [5.99, 5.21, 20.178], [4.752, 10.475, 21.803], [4.734, 6.873, 19.65], [2.121, 5.175, 17.194], [8.755, 10.474, 23.386], [7.612, 5.223, 23.813], [1.902, 1.841, 17.871], [10.054, 1.723, 23.755], [4.802, 5.223, 23.761], [2.03, 6.972, 21.995], [6.166, 1.725, 22.286], [6.914, 4.64, 16.218], [2.352, 1.121, 15.931], [3.504, 6.971, 23.387], [3.502, 3.472, 23.386], [9.935, 10.338, 19.627], [9.999, 6.971, 21.795], [4.802, 8.722, 23.758], [3.543, 8.477, 19.385], [2.359, 5.222, 23.807], [0.678, 10.45, 17.94], [2.92, 2.458, 19.452], [8.758, 6.972, 23.387], [7.612, 8.728, 23.812], [8.518, 0.327, 18.467], [4.45, 3.582, 19.729], [3.437, 5.356, 19.16], [4.751, 6.972, 21.802], [10.054, 5.22, 23.752], [4.751, 3.472, 21.803], [2.031, 3.474, 21.99], [10.054, 8.717, 23.755], [5.26, 1.794, 15.915], [8.931, 8.582, 19.798], [5.938, 8.733, 20.171], [0.9, 8.752, 20.077], [4.954, 3.951, 15.997], [0.463, 5.23, 20.189], [7.28, 6.976, 22.002], [4.17, 0.079, 16.362], [7.109, 5.161, 18.169], [2.666, 8.938, 16.312], [1.134, 6.99, 18.017], [5.072, 9.496, 15.046], [1.076, 5.035, 15.472], [8.126, 3.113, 13.331], [8.863, 0.54, 14.01], [2.315, 2.833, 14.169], [3.033, 3.355, 16.843], [5.958, 1.239, 11.644], [6.051, 3.577, 12.155], [0.594, 10.19, 14.83], [6.493, 0.568, 14.015], [8.28, 3.615, 18.943], [0.7, 3.547, 17.94], [7.397, 8.659, 18.061], [10.408, 2.569, 14.344], [9.821, 4.807, 14.202], [3.679, 7.584, 14.482], [8.756, 6.328, 18.35], [5.626, 10.282, 17.845], [6.986, 1.842, 17.798]]}, "structure_after_r2SCAN": {"cell_angstrom": [10.5, 10.5, 29.0], "elements": "Si O Si Si Si O O O O Si O O Si O O O O O Si O O Si O O Si Si O Si O Si O O O O Si O O Si O Si O O O Si Si O Si Si Si O Si O O O Si O O O O O O O O Si O O O O O Si O O Hf O Hf O O O O O O Hf O O O Hf Hf O Hf O O Hf Hf Hf O O Hf O Hf O O Hf Hf Hf O Hf O O O Hf O O Hf Hf Hf O O O O O O Hf O O Hf O O O O O O O O O O Hf O O Hf Hf O O O O O O Pr O O Sr Sr Sr O O Sr O Pr Sr O O Sr", "tags": "00001001110001000001110011011001110110111000011011000011100110111100100022121212221221212222211121112112212222112212212112211122222111111211111111111111111111111", "positions_angstrom": [[8.664, 9.329, 6.181], [10.185, 8.838, 6.12], [7.684, 6.596, 6.034], [7.259, 2.282, 8.46], [7.781, 8.76, 11.455], [2.057, 10.131, 6.102], [5.978, 1.662, 7.666], [0.989, 3.962, 12.432], [4.566, 7.086, 12.144], [2.764, 2.331, 9.066], [9.453, 3.037, 5.187], [3.985, 9.291, 7.577], [4.941, 5.082, 6.207], [10.294, 0.138, 9.434], [10.035, 4.465, 7.436], [1.264, 8.725, 8.166], [8.048, 9.364, 7.701], [1.68, 3.224, 8.233], [7.469, 8.053, 8.5], [3.888, 10.394, 12.103], [3.639, 7.397, 9.6], [2.463, 0.492, 11.547], [6.226, 5.941, 5.691], [8.746, 0.332, 5.57], [5.182, 4.345, 9.089], [3.937, 6.426, 10.896], [8.416, 2.32, 7.344], [9.231, 0.834, 10.465], [4.124, 3.172, 9.21], [5.539, 1.998, 6.12], [4.389, 0.881, 5.85], [-0.048, 6.138, 12.115], [0.059, 8.202, 10.549], [8.04, 1.601, 9.681], [3.386, 0.126, 6.891], [2.492, 1.845, 10.585], [2.515, 5.691, 11.16], [2.026, 5.938, 6.054], [8.512, 10.156, 11.258], [5.294, 10.32, 11.299], [6.682, 3.681, 9.124], [6.88, 1.986, 5.197], [7.811, 8.13, 5.433], [4.512, 8.522, 8.878], [0.859, 4.606, 8.35], [9.879, 1.748, 11.622], [9.514, 1.906, 13.252], [1.22, 8.806, 6.544], [1.026, 5.126, 11.365], [5.043, 5.252, 10.414], [9.922, 4.499, 5.807], [8.8, 5.603, 5.412], [1.813, 5.718, 7.655], [5.887, 7.891, 8.36], [10.334, 7.785, 12.13], [0.432, 4.878, 9.872], [6.32, 9.196, 12.005], [4.932, 5.23, 7.811], [3.539, 5.602, 5.589], [2.016, 9.824, 10.508], [1.723, 0.905, 12.885], [0.9, 5.006, 5.291], [4.987, 9.767, 9.827], [0.777, 9.327, 9.616], [7.791, 7.956, 10.057], [8.7, 7.915, 12.484], [4.967, 3.49, 5.896], [1.839, 7.519, 5.801], [0.773, 8.368, 13.241], [8.409, 1.913, 5.773], [7.998, 6.759, 7.648], [3.024, 1.074, 8.135], [6.447, 5.21, 21.886], [7.558, 3.46, 21.595], [5.076, 10.322, 19.277], [10.28, 10.458, 21.398], [5.849, 3.723, 17.66], [7.889, 1.711, 23.409], [5.969, 1.684, 19.683], [5.08, 1.708, 23.361], [10.279, 3.453, 21.393], [3.782, 10.458, 22.984], [4.701, 3.762, 13.735], [2.31, 10.457, 21.592], [7.56, 10.462, 21.596], [2.32, 8.875, 17.852], [1.195, 1.707, 21.874], [3.487, 0.214, 18.031], [1.197, 8.708, 21.877], [2.638, 8.709, 23.407], [2.638, 1.71, 23.4], [9.035, 3.458, 22.982], [1.197, 5.206, 21.875], [10.376, 3.508, 19.238], [0.69, 1.693, 19.633], [6.217, 6.789, 17.662], [6.448, 8.712, 21.884], [4.08, 5.707, 15.895], [10.473, 7.024, 19.162], [6.32, 5.208, 19.775], [5.031, 10.46, 21.401], [5.065, 6.866, 19.257], [2.435, 5.173, 16.901], [9.034, 10.46, 22.984], [7.891, 5.209, 23.411], [2.18, 1.829, 17.582], [10.332, 1.709, 23.354], [5.081, 5.209, 23.36], [2.309, 6.958, 21.593], [6.444, 1.711, 21.884], [7.279, 4.671, 15.785], [2.626, 1.154, 15.661], [3.783, 6.957, 22.985], [3.78, 3.458, 22.984], [10.213, 10.319, 19.224], [10.278, 6.957, 21.394], [5.081, 8.707, 23.357], [3.868, 8.46, 19.026], [2.638, 5.208, 23.406], [0.974, 10.422, 17.57], [3.25, 2.479, 19.105], [9.037, 6.958, 22.985], [7.891, 8.714, 23.411], [8.841, 0.324, 18.024], [4.801, 3.569, 19.335], [3.763, 5.347, 18.798], [5.03, 6.958, 21.4], [10.333, 5.206, 23.35], [5.03, 3.458, 21.402], [2.31, 3.46, 21.589], [10.333, 8.703, 23.353], [5.533, 1.827, 15.559], [9.222, 8.56, 19.336], [6.26, 8.718, 19.768], [1.178, 8.738, 19.694], [5.223, 3.974, 15.637], [0.739, 5.218, 19.785], [7.559, 6.961, 21.601], [4.457, 0.119, 16.045], [7.436, 5.17, 17.749], [2.955, 8.986, 15.999], [1.456, 6.993, 17.656], [5.408, 9.501, 14.816], [1.374, 5.003, 15.21], [8.308, 3.036, 13.232], [9.115, 0.502, 13.926], [2.439, 2.944, 14.031], [3.354, 3.368, 16.505], [5.958, 1.253, 11.516], [6.295, 3.57, 11.956], [0.812, 10.183, 14.791], [6.784, 0.605, 13.768], [8.585, 3.613, 18.522], [1.009, 3.54, 17.592], [7.686, 8.671, 17.587], [10.544, 2.564, 14.36], [9.855, 4.751, 14.222], [3.982, 7.606, 14.303], [9.097, 6.316, 17.866], [5.937, 10.318, 17.481], [7.32, 1.843, 17.365]]}, "notes_on_the_results": {"known_limit": "Where our DFT code holds a lanthanide's 4f shell in the core, it uses pslibrary's PAW files with an added f projector. That projector was set by agreement with VASP, so a repeat in VASP isn't wholly independent. "}, "run_times": ["melt and quench of 2 cells with the learned potential PET-MAD, 64 runs (161 atoms): 2,069 to 5,123 s each on 4 vCPUs (AMD EPYC, Intel Xeon).", "r²SCAN relaxation in our DFT code, 127 runs (161 atoms): 134 to 1,292 s each on 16 vCPUs (AMD EPYC, Intel Xeon).", "HSE06 single point in our DFT code, 4 runs (161 atoms): 418 to 782 s each on 16 vCPUs (AMD EPYC, Intel Xeon)."]}